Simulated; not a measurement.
{"formula": "Y6TeO12", "space_group": "R-3", "property": "lattice thermal conductivity", "of": {"temperature_K": 600}, "method": {"name": "the phonons' Boltzmann equation with three-phonon, four-phonon and isotope scattering, and wave-like tunnelling between branches, on forces from r²SCAN", "program": "The DFT code, phono3py 4.13 and FourPhonon 1.3, with our own scripts for the force constants", "known_error": "In our test of r²SCAN near 300 K on 44 crystals that are bonded in three dimensions, it lay typically 13% above single crystals' measured values and 50% above polycrystals', and one in ten was off by a factor of 2."}, "notes": ["The crystal is taken as perfectly ordered, and any mixing of its elements on one kind of site, as in a solid solution, would usually lower the conductivity, and greatly if their masses differ widely.", "The conductivity is a mean over directions, for the perfect lattice as it is at 0 K, whether or not that survives to this temperature.", "The force constants were fitted to the forces in 74 randomly displaced supercells, with Born charges found by perturbation theory with r²SCAN.", "The strongest bonds set the cubic forces' share, which says little of a loosely held atom.", "The carriers' medians are weighted by the heat that each mode carries, and that of the free path needn't be the product of the other two. These medians follow whichever modes still carry the heat, so more scattering can raise them.", "Branches are counted from the lowest at each wavevector.", "The phonons' mesh has 375 wavevectors, and a listed mode's share of the heat is that of all its equivalent wavevectors together. The modes nearest Γ also stand for the longer waves that the mesh misses, so their shares, and those of the lowest frequencies, depend on the mesh.", "Tunnelling between branches is in the conductivity, and is left out of the shares of the heat and of the medians.", "The grains' walls are taken to scatter every phonon. The values by axis within one grain have the bulk crystal's tunnelling.", "An element's sites are numbered in the order in which the structure lists them.", "Wavevectors q are in the reciprocal axes of the conventional cell.", "The values leave out spin–orbit coupling.", "The remaining notes are on the crystal's structure and ground state.", "The gap in r²SCAN is typically 20 to 30% too narrow, by our tests."], "values": {"conductivity_W_per_m_K": 3.3, "conductivity_by_axis_W_per_m_K": {"a": 3.1, "b": 3.1, "c": 3.8}, "isotopically_pure_conductivity_W_per_m_K": 3.3, "conductivity_in_100_nm_grains_W_per_m_K": 2.6, "conductivity_by_axis_within_one_100_nm_grain_W_per_m_K": {"a": 2.5, "b": 2.5, "c": 3.0}, "frequency_below_which_heat_is_carried_in_100_nm_grains_cm-1": {"50%": 79, "90%": 234}, "percent_of_heat_by_the_lowest_three_branches_in_100_nm_grains": 74, "lattice_thermal_diffusivity_mm2_per_s": 1.2, "isochoric_heat_capacity_MJ_per_m3_K": 2.85, "heat_carriers": {"median_free_path_nm": 19, "median_speed_km_per_s": 3.5, "median_lifetime_ps": 5.5, "percent_of_heat_capacity_that_carries_half_the_heat": 0.55}, "frequency_below_which_heat_is_carried_cm-1": {"50%": 70, "90%": 176}, "percent_of_heat_by_frequency_cm-1": {"0 to 50": 28, "50 to 100": 47, "100 to 150": 12, "150 to 200": 4, "200 to 250": 2, "250 to 300": 1, "300 to 350": 1, "350 to 400": 1, "over 400": 4}, "percent_of_heat_by_branch": {"1": 23, "2": 33, "3": 24, "4": 2, "5": 1, "6": 1, "7 to 57": 16}, "modes_that_carry_the_most_heat": [{"branch": 2, "at": "q = (1/5, 0, 0)", "equivalent_wavevectors": 6, "frequency_cm-1": 30, "speed_km_per_s": 3.8, "lifetime_ps": 39, "percent_of_heat": 9.9}, {"branch": 3, "at": "q = (1/5, 0, 0)", "equivalent_wavevectors": 6, "frequency_cm-1": 52, "speed_km_per_s": 6.4, "lifetime_ps": 6.6, "percent_of_heat": 4.8}, {"branch": 3, "at": "q = (0, 1/5, 1/5)", "equivalent_wavevectors": 6, "frequency_cm-1": 72, "speed_km_per_s": 6.5, "lifetime_ps": 7.2, "percent_of_heat": 4.6}, {"branch": 3, "at": "q = (1/5, 0, 1/5)", "equivalent_wavevectors": 6, "frequency_cm-1": 70, "speed_km_per_s": 6.2, "lifetime_ps": 5.5, "percent_of_heat": 3.2}, {"branch": 1, "at": "q = (0, 0, 1/5)", "equivalent_wavevectors": 2, "frequency_cm-1": 27, "speed_km_per_s": 3.8, "lifetime_ps": 35, "percent_of_heat": 2.9}, {"branch": 2, "at": "q = (0, 0, 1/5)", "equivalent_wavevectors": 2, "frequency_cm-1": 27, "speed_km_per_s": 3.8, "lifetime_ps": 35, "percent_of_heat": 2.9}, {"branch": 1, "at": "q = (1/5, 0, 1/5)", "equivalent_wavevectors": 6, "frequency_cm-1": 40, "speed_km_per_s": 3.7, "lifetime_ps": 14, "percent_of_heat": 2.8}, {"branch": 3, "at": "q = (0, 0, 1/5)", "equivalent_wavevectors": 2, "frequency_cm-1": 49, "speed_km_per_s": 6.8, "lifetime_ps": 9.8, "percent_of_heat": 2.6}], "heat_capacity_weighted_anharmonic_linewidth_percent_of_frequency": 3.6, "cubic_forces_at_classical_thermal_displacements_percent_of_harmonic": 20, "four_phonon_percent_of_heat_carrying_phonons_scattering": 12, "tunnelling_percent_of_conductivity": 19}, "structure": {"cell": {"a": 9.784, "c": 9.333}, "sites": [["Y", "18f", 0.0415, 0.2532, 0.6441], ["Te", "3a", 0, 0, 0], ["O", "18f", 0.0318, 0.2241, 0.4011], ["O", "18f", 0.0408, 0.185, 0.8888]], "relaxed_in": "r²SCAN", "starting_structure": "a calculated one from the Materials Project"}, "ground_state": {"method": "r²SCAN", "program": "dft", "energy_above_hull_meV_per_atom": 0, "magnetic_order": "none"}, "notes_on_the_results": {"notes": ["The conductivity would be 11% higher without four-phonon scattering, and unchanged in the relaxation-time approximation.", "Our own correction for the longest sound waves, which phono3py's mesh samples poorly, gives 14% of the conductivity.", "Tunnelling isn't calculated again for the mean values without four-phonon scattering, with one isotope of each element and in grains, but is held at 0.63 W/(m K).", "By the fitted force constants, the lowest optical mode at Γ is 119 cm⁻¹, with 90% of its kinetic energy on Y; and the lowest mode of the waves that double the cell, at q = (0, 1/2, 1), is 84 cm⁻¹, moving the atoms mostly perpendicular to c, with 78% of its kinetic energy on Y and 22% on O (11% on O2 and 11% on O1).", "A separate calculation of its harmonic spectrum, by frozen waves, found no imaginary mode at its own wavevectors."]}, "run_times": {"this_property": ["Drawing of randomly displaced supercells: 2 s on 4 vCPUs (AMD EPYC).", "r²SCAN single point, 13 runs: from 7 s (95 atoms, 2 k-points) to 23 s (95 atoms, 4 k-points) on 16 vCPUs, summing to 3.1 min.", "r²SCAN single point, 64 runs: from 10 s (57 atoms, 4 k-points) to 92 s (95 atoms, 4 k-points) on 4 vCPUs, summing to 31 min.", "r²SCAN single point (76 atoms, 4 k-points): 3 s on one H100 GPU.", "r²SCAN DFPT permittivity and Born charges with their ground state (19 atoms, 54 k-points, further k-points of its own for the field's response): 3 s on one H100 GPU.", "phono3py and FourPhonon, phonon Boltzmann transport with three-phonon scattering and randomly sampled four-phonon processes, after a fit of force constants to given forces (19 atoms, 375 three-phonon q-points): 3.6 min on 16 vCPUs (AMD EPYC).", "Together these used 3.9 vCPU-hours and 6 s of an H100."]}}